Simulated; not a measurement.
{"material": "amorphous Si₄₂Al₃₉B₁₉ oxide", "family": "silicate glasses and oxynitrides", "design": {"base": "Si", "second": "Al", "second_percent": 39, "third": "B", "third_percent": 19, "fourth": null, "fourth_percent": 0, "nitrogen": 0}, "nominal_atomic_percent": {"Al": 14.39, "B": 7.01, "O": 63.1, "Si": 15.5}, "method": "The learned potential PET-MAD-S 1.6 cooled 6 melts of about 102 atoms (starting temperature 4000 to 4400 K) at 110 to 120 K/ps, with its pressure corrected to DFT's, to 45% of their starting temperature, and then to 300 K in a few ps. r²SCAN+rVV10 then relaxed each glass's atoms and volume at 0 K. Springs kept the hot anions from pairing. So fast a quench leaves more disorder than a real glass has, and the composition may really crystallise or unmix. VASP then calculated the cells in r²SCAN+rVV10 at one k-point, without spin. A cell counts as relaxed if no force is over 0.15 eV/Å. A learned potential proposes how the ions follow a strain or a field, and directions in which it slides are pinned. That can leave one cell's modulus a fifth too high. The moduli are Voigt's averages, an upper bound. Neighbours are counted within 1.32 times the cation's usual distance to its three nearest anions, and their means are over the cations. The mean bond length averages each kind of bond's median. The formation energy is from the elements' crystals and molecules, whose runs had their own cutoff and k-meshes, with no correction. The electrons' responses are plain r²SCAN's. The spectrum is of independent electrons on a finer mesh, with the empty bands raised by HSE06's shift. Tauc's line is fitted where α is 30,000 to 200,000 per cm, and no gap is given where it ends well below the cells' lowest transitions. The index is at 633 nm, from ε∞ in a finite field, with that spectrum's dispersion.", "check_against_measurements": {"summary": "Against measurements on dense films and bulk glasses of oxides and oxynitrides, this method's mean error, and its root-mean-square error in a change, were: density 1% low and 5% (45 cases); Young's modulus 18% low and 21% (29 cases); index 1% high and 3% (34 cases); dielectric constant κ 3% low and 37% (76 cases); Tauc gap 13% low and 23% (31 cases, and 1 with no value). Over amorphous materials of all sorts, they were 1% high and 2% for 50 bond lengths, and 1% high and 13% for 53 coordination numbers. No formation energy or thermal conductivity was compared.", "properties": {"density": {"bar": "met", "least_change_taken_as_resolved": "12%"}, "Young's modulus": {"bar": "missed, with an error in a change of 21% (23% among films), against a bar of 11% and 64% for predicting no change", "least_change_taken_as_resolved": "26%"}, "refractive index": {"bar": "missed, with an error in a change of 4.1% among films, against a bar of 3.5% and 19% for predicting no change", "least_change_taken_as_resolved": "7%"}, "dielectric constant κ": {"bar": "missed, with an error in a change of 37% (45% among films), against a bar of 15% and 90% for predicting no change", "least_change_taken_as_resolved": "57%"}, "Tauc gap": {"bar": "missed, with an error in a change of 23%, against a bar of 9% and 39% for predicting no change", "least_change_taken_as_resolved": "26%"}, "mean bond length": {"bar": "missed, with an error in a change of 2.7% among films, against a bar of 2% and 22% for predicting no change", "least_change_taken_as_resolved": "4%"}, "mean coordination number": {"bar": "missed, with an error in a change of 13% (15% among films), against a bar of 10% and 69% for predicting no change", "least_change_taken_as_resolved": "17%"}}}, "density_g_per_cm3": {"mean": 2.401, "standard_error": 0.03, "cells": 6}, "youngs_modulus_gpa": {"mean": 77.132, "standard_error": 2.967, "cells": 6}, "refractive_index": {"mean": 1.523, "standard_error": 0.008, "cells": 4}, "static_dielectric_constant": {"mean": 5.038, "standard_error": 0.245, "cells": 4}, "tauc_gap_ev": {"mean": 6.732, "standard_error": 0.065, "cells": 4}, "mean_coordination": {"mean": 3.916, "standard_error": 0.028, "cells": 6}, "mean_bond_length_angstrom": {"mean": 1.65, "standard_error": 0.004, "cells": 6}, "formation_energy_ev_per_atom": {"mean": -2.942, "standard_error": 0.006, "cells": 6}, "reuss_lower_bound_on_youngs_modulus_gpa": 70.537, "neighbours": {"Al": {"O": {"number": 4.236, "median_distance_angstrom": 1.778}}, "B": {"O": {"number": 3.047, "median_distance_angstrom": 1.369}}, "O": {"Al": {"number": 0.972, "median_distance_angstrom": 1.778}, "B": {"number": 0.338, "median_distance_angstrom": 1.369}, "Si": {"number": 0.982, "median_distance_angstrom": 1.62}}, "Si": {"O": {"number": 4.011, "median_distance_angstrom": 1.62}}}, "spectrum": {"note": "Near and below the gap it includes the defect states that so fast a quench leaves.", "photon_energy_ev": [5.7, 6.2, 6.7, 7.2, 7.7, 8.2, 8.7, 9.2, 9.7], "epsilon_2": [0.0, 0.005, 0.023, 0.078, 0.164, 0.309, 0.496, 0.748, 1.067]}, "notes_on_the_results": {"remarks": ["HSE06's highest filled and lowest empty levels at Γ, which may be a defect's, lie 5.67, 5.63, 6.21, 6.28 eV apart in the cells. It puts the six levels on each side of the gap 1.14 eV further apart, on average, than r²SCAN does.", "Tauc's line is fitted to the cells' mean r²SCAN spectrum of independent electrons, raised by that much, where α is 30,000 to 200,000 cm⁻¹. α first reaches 10,000 cm⁻¹ at 7.00 eV and 100,000 cm⁻¹ at 8.50 eV.", "The cells' own indices are 1.502, 1.542, 1.525, 1.524, and those cells' mean density is 2.400 g/cm³."]}, "run_times": ["melt and quench on the learned potential PET-MAD-S 1.6 (with VASP's single points, to correct its pressure), 6 runs (100 to 103 atoms): 8,913 to 9,529 s each on 4 vCPUs (AMD EPYC).", "r²SCAN+rVV10 relaxation in VASP, 6 runs (100 to 103 atoms): 268 to 798 s each on 16 vCPUs (AMD EPYC).", "r²SCAN response to a field in VASP, 4 runs (100 to 103 atoms): 903 to 1,424 s each on 16 vCPUs (AMD EPYC).", "r²SCAN+rVV10 force constants in VASP, 4 runs (100 to 103 atoms): 553 to 749 s each on 16 vCPUs (AMD EPYC).", "r²SCAN+rVV10 elastic constants in VASP, 6 runs (100 to 103 atoms): 1,011 to 1,334 s each on 16 vCPUs (AMD EPYC).", "HSE06 levels in VASP, 4 runs (100 to 103 atoms): 108 to 148 s each on 16 vCPUs (AMD EPYC).", "r²SCAN optical spectrum in VASP, 4 runs (100 to 103 atoms): 651 to 762 s each on 16 vCPUs (AMD EPYC).", "r²SCAN response to a field in VASP (again, by damped steps, as the Born charges had missed their sum rule), 2 runs (103 atoms): 1,903 to 2,141 s each on 16 vCPUs (AMD EPYC)."]}